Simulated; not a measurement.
{"formula": "Zn4Se3S", "space_group": "P-43m", "property": "Seebeck coefficient against doping and temperature", "of": {"carriers": "electrons"}, "method": {"name": "Boltzmann equation at a constant relaxation time, on HSE06's bands with spin–orbit coupling, as our own script fitted them to its levels and r²SCAN's", "program": "The DFT code and BoltzTraP2 26.3.1"}, "notes": ["BoltzTraP2 interpolated the bands from 70 k-points that symmetry leaves distinct, and misses further points near the edges by about 1 meV.", "Each mass is that of one parabolic band with as many electrons and the same conductivity or Seebeck coefficient.", "While one sign of carrier conducts, the coefficient depends on how the relaxation time changes with energy, and not on its length. The second set of values has scattering in proportion to the density of states, which in doped crystals missed measurements by more, nearly always falling short, and sometimes had the wrong sign.", "The highest power factor is sought among the dopings of 10¹⁷ to 10²¹ per cm³ that give the coefficient the carriers' own sign, and leave the Fermi level within 0.5 eV of the gap.", "Doping only moves the Fermi level in the static crystal's bands, which is crude at 10²¹ per cm³. Phonon drag and polarons are left out, and whether the crystal can be so doped or so heated isn't calculated.", "The remaining notes are on the crystal's structure and ground state.", "The gap in r²SCAN is typically 20 to 30% too narrow, by our tests."], "caution": "Some of these results are doubtful; see the notes after them.", "values": {"net_doping_per_cm3": [1e+18, 1e+19, 1e+20, 1e+21], "seebeck_coefficient_microvolt_per_K": {"300 K": [-254, -94, -24, null], "600 K": [-344, -162, -49, null], "900 K": [-399, -210, -73, null]}, "seebeck_coefficient_with_scattering_by_density_of_states_microvolt_per_K": {"300 K": [-206, -60, -8, null], "600 K": [-291, -115, -18, null], "900 K": [-342, -156, -30, null]}, "conductivity_over_relaxation_time_1e18_per_ohm_m_s": {"300 K": [0.18, 1.7, 13, null], "600 K": [0.17, 1.6, 13, null], "900 K": [0.16, 1.5, 12, null]}, "fermi_level_above_the_conduction_band_bottom_eV": {"300 K": [0.0, 0.1, 0.43, null], "600 K": [-0.07, 0.08, 0.42, null], "900 K": [-0.16, 0.04, 0.41, null]}, "conductivity_mass_in_electron_masses": {"300 K": [0.16, 0.17, 0.22, null], "600 K": [0.17, 0.18, 0.22, null], "900 K": [0.18, 0.18, 0.23, null]}, "seebeck_mass_in_electron_masses": {"300 K": [0.15, 0.16, 0.18, null], "600 K": [0.16, 0.16, 0.18, null], "900 K": [0.16, 0.16, 0.18, null]}, "highest_power_factor_over_relaxation_time_1e10_W_per_m_K2_s": {"300 K": 1.6, "600 K": 4.3, "900 K": 7.7}, "doping_at_that_power_factor_per_cm3": {"300 K": 5e+18, "600 K": 2e+19, "900 K": 3e+19}, "seebeck_coefficient_at_that_power_factor_microvolt_per_K": {"300 K": -134, "600 K": -134, "900 K": -137}, "gap_of_these_bands_eV": 2.47}, "structure": {"cell": {"a": 5.597}, "sites": [["Zn", "4e", 0.2436, 0.2436, 0.2436], ["Se", "3c", 0, 0.5, 0.5], ["S", "1a", 0, 0, 0]], "relaxed_in": "r²SCAN", "starting_structure": "an ordered model of a disordered alloy, made by putting other elements into a structure from the Materials Project or the Crystallography Open Database and relaxing it with the learned potential PET-OMat"}, "ground_state": {"method": "r²SCAN", "program": "dft", "energy_above_hull_meV_per_atom": 7, "magnetic_order": "none"}, "notes_on_the_results": {"notes": ["The bands are r²SCAN's, corrected by a fit to HSE06's own levels at 35 k-points. Near the edges the fit misses a point that is left out of it by about 1 meV, on average.", "The bands have a gap of 2.47 eV, against a gap of 1.91 eV in r²SCAN with spin–orbit coupling.", "Within 0.3 eV of their bottom, the conduction bands have minima at Γ (one valley).", "A null Seebeck coefficient at one doping is where the Fermi level would lie over 0.5 eV beyond the gap, which wasn't calculated."], "on_the_method": {"known_error": "In our only tests with gaps over 1 eV in r²SCAN, on three oxides and TiCoSb, whose gaps reach 2.2 eV, it fell short of all 14 measured coefficients, typically by a third."}}, "run_times": {"this_property": ["r²SCAN+SOC single point with band energies, 4 runs (8 atoms, 54 k-points): from 14 s (bands at 8 k-points) to 25 s (bands at 19 k-points) on 4 vCPUs (AMD EPYC), summing to 76 s.", "r²SCAN+SOC single point with band energies (8 atoms, 54 k-points, bands at 51 k-points): 11 s on 16 vCPUs (AMD EPYC).", "Gaussian-process model of a hybrid's correction to the bands, 3 runs: 1 to 2 s each on 4 vCPUs (AMD EPYC), summing to 5 s.", "HSE06+SOC single point with band energies, 2 runs (8 atoms, 3×3×3 k-mesh, light settings): 1.8 min (bands at 13 k-points) and 3.0 min (bands at 18 k-points) on 16 vCPUs (AMD EPYC).", "BoltzTraP2, band interpolation and Boltzmann transport (8 atoms, 12 bands, 70 irreducible k-points): 8 s on 4 vCPUs (AMD EPYC).", "BoltzTraP2, band interpolation and search for valleys (8 atoms, 12 bands, 70 irreducible k-points): 9 s on 4 vCPUs (AMD EPYC).", "Together these used 87 vCPU-minutes."]}}